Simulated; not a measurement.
{"title": "NH₃(g) + CH₃* → NH₂* + CH₄(g), at a surface Ga atom on GaN(10-10), with one Si atom in the nearest like top site that isn't bonded to the site", "sort": "exchange with a surface group", "process": "epitaxy on GaN from the vapour, or its doping, pretreatment or contamination", "equation": "NH₃(g) + CH₃* → NH₂* + CH₄(g)", "surface": "GaN(10-10), with one Si atom in the nearest like top site that isn't bonded to the site: the unreconstructed m-plane. It is clean but for the reacting site. The site is two bonded surface atoms (Ga and N), of which the first bears CH₃ and the second H. The step takes place at the first of those two atoms. In the equation, * marks a group on the surface.", "molecules": ["ammonia"], "series": [{"series": "exchange with a surface group, as a guest atom changes (reaction: NH₃(g) + CH₃* → NH₂* + CH₄(g); crystal: GaN; face: (10-10); cover of the other sites: none; other atom's group: H; at a surface Ga atom)", "what_changes": "a guest atom", "here": "with one Si atom in the nearest like top site that isn't bonded to the site"}], "method": {"slab": "The slab has 6 atomic layers, and was built at the bulk's r²SCAN+rVV10 lattice constants. Its lowest two layers are held, as is the underside's ending of H. The top's reconstruction and cover were chosen, and weren't tested against others. For this record DFT relaxed all but the 48 held atoms of the slab's 117 (Ga₄₇SiCH₂₀N₄₈), in a periodic cell of 12.71 by 10.35 Å at 90° (1.32 nm²) that is 25 Å high.", "dft": "Plane-wave PAW DFT in our DFT code, with a cutoff of 510 eV (around which the plane waves fade out), a 2×2 mesh of k-points shifted from Γ by 0.5 and 0.5 of a step, Gaussian smearing of 0.02 eV and a dipole correction. Each gas is one molecule in a box, at the same cutoff. Structures were converged on r²SCAN+rVV10's own forces, to 0.03 eV/Å unless a doubt says otherwise, by our optimiser, in which a learned potential only chooses the next point. Each energy is then a single point with a search for lower electronic states, magnetic ones included. The values in HSE06-D3(BJ), rev-vdW-DF2 and RPBE are such single points on r²SCAN+rVV10's structures, and not those methods' own minima or saddles. RPBE has no dispersion term, so can put a state that dispersion binds, as it does a large adsorbed molecule, far too high.", "search": "Paths were searched with the potential PET-MAD (PET-MAD-S 1.6, learned from r²SCAN without spin), with D3(BJ) added. From 1 choice of reacting atoms it relaxed 99 poses with the bonds half made, tried to climb from 5 of them to saddles, and drove the bonds from 10 other starts, and found 6 paths, repeats included. 2 of the lowest paths were then tried in DFT. The record gives one that runs downhill from the gas if there is one, and otherwise the lowest, preferring those without side reactions. Each saddle has a negative curvature in DFT, and was followed down on both sides. A lower path, or another reaction altogether, may exist. Any barrier between the gas and the path's start wasn't searched for in DFT.", "zero_point_terms": "They are harmonic, from the vibrations of 13 atoms at and around the reacting bonds, with all the others held. Each is for r²SCAN+rVV10's own states, and needn't suit a method whose value is between others. ", "warnings": "The optimiser's points go through the program's interface for dynamics, which can warn of a trajectory's energy whenever the search jumps to an unrelated structure. A real change of electronic state at a given structure shows against its single point, and is then listed as a doubt."}, "known_errors": ["This sort of step hasn't been checked against measurements. Where 17 of our saddles' energies from the gas were set against experiments, mostly for small molecules on silicon and metals, r²SCAN+rVV10 was off by 0.38 eV on average (70% of their mean size), and too low in 16. On the same structures the error was 0.30 eV (55%) in rev-vdW-DF2, 0.28 eV (51%) in RPBE.", "In 94 random steps of this kind, a second search with two to four times the tries found a path more than 0.1 eV lower, or one with no barrier, in 6, where barriers averaged 1.0 eV. Six slower ones hadn't ended, and neither search can find a mechanism that wasn't among its routes.", "On our structures, mostly of non-metals, VASP's single points repeated 133 of r²SCAN+rVV10's barriers to 0.008 eV on average (1% of their mean size), and 159 reaction energies to 0.012 eV (1%). A finer k-mesh moved such values by under 0.01 eV on average (under 1%), and by 0.17 eV at most.", "Energies are electronic ones, extrapolated to no smearing, with no zero-point, thermal or entropy terms and no spin–orbit coupling. They hold for this slab and coverage, and the slab's size wasn't varied for this case."], "doubts": ["Some of these results are doubtful; see the notes after them."], "reacting_bonds": {"site_and_mechanism": "the molecule's H atom bonds to the surface group's C atom, and the rest of the molecule stays on the surface", "bonds_to_form": ["H119–C114"], "bonds_to_break": ["N118–H119", "Ga2–C114"], "pairs_that_the_search_drew_together": ["N118–Ga2"]}, "outcome": "One saddle was found on the path.", "values": [{"quantity": "barrier", "definition": "The energy of the saddle less that of the path's start.", "eV": {"r²SCAN+rVV10": 1.07, "HSE06-D3(BJ)": 1.13, "rev-vdW-DF2": 1.05, "RPBE": 1.07}, "agreement": "The slab's 3 methods with dispersion span 0.08 eV, or 7% of r²SCAN+rVV10's value.", "zero_point_term_to_add_eV": {"r²SCAN+rVV10": -0.14}}, {"quantity": "saddle's energy from the gas", "definition": "The energy of the saddle less that of the reactants apart. It's negative where the saddle lies below the gas's level.", "eV": {"r²SCAN+rVV10": -0.9, "HSE06-D3(BJ)": -0.84, "rev-vdW-DF2": -0.81, "RPBE": -0.19}, "agreement": "The slab's 3 methods with dispersion agree on the sign, and span 0.09 eV, or 10% of r²SCAN+rVV10's value. RPBE, without dispersion, has the same sign as r²SCAN+rVV10.", "zero_point_term_to_add_eV": {"r²SCAN+rVV10": 0.0}}, {"quantity": "reverse barrier", "definition": "The energy of the saddle less that of the path's end.", "eV": {"r²SCAN+rVV10": 0.46, "HSE06-D3(BJ)": 0.47, "rev-vdW-DF2": 0.46, "RPBE": 0.59}, "agreement": "The slab's 3 methods with dispersion span 0.01 eV, or 2% of r²SCAN+rVV10's value.", "zero_point_term_to_add_eV": {"r²SCAN+rVV10": -0.06}}, {"quantity": "adsorption energy", "definition": "The energy of the path's start less that of the reactants apart. It's negative where the gas binds, before it reacts. Only places near the reacting sites were searched.", "eV": {"r²SCAN+rVV10": -1.96, "HSE06-D3(BJ)": -1.96, "rev-vdW-DF2": -1.86, "RPBE": -1.26}, "agreement": "The slab's 3 methods with dispersion agree on the sign, and span 0.10 eV, or 5% of r²SCAN+rVV10's value. RPBE, without dispersion, has the same sign as r²SCAN+rVV10.", "zero_point_term_to_add_eV": {"r²SCAN+rVV10": 0.13}}, {"quantity": "reaction energy", "definition": "The energy of the products apart less that of the reactants apart. It's negative where the step releases energy. The surface after was relaxed from this path's end, and may not be in its lowest form.", "eV": {"r²SCAN+rVV10": -1.04, "HSE06-D3(BJ)": -0.98, "rev-vdW-DF2": -1.07, "RPBE": -0.98}, "agreement": "The slab's 3 methods with dispersion agree on the sign, and span 0.09 eV, or 9% of r²SCAN+rVV10's value. RPBE, without dispersion, has the same sign as r²SCAN+rVV10.", "zero_point_term_to_add_eV": {"r²SCAN+rVV10": 0.02}}, {"quantity": "reaction energy to the lowest product found", "definition": "The same equation's energy, to the lowest product of a separate search over sites and conformers, which a learned potential proposed and DFT relaxed. No path to that product was calculated. In it Ga2 is bonded to N23, N6 and N22; N118 is bonded to H121, H120 and Si1.", "eV": {"r²SCAN+rVV10": -1.42, "HSE06-D3(BJ)": -1.38, "rev-vdW-DF2": -1.4, "RPBE": -1.31}, "agreement": "The slab's 3 methods with dispersion agree on the sign, and span 0.04 eV, or 3% of r²SCAN+rVV10's value. RPBE, without dispersion, has the same sign as r²SCAN+rVV10."}, {"quantity": "reaction energy before anything leaves", "definition": "The energy of the path's end less that of the reactants apart.", "eV": {"r²SCAN+rVV10": -1.35, "HSE06-D3(BJ)": -1.31, "rev-vdW-DF2": -1.27, "RPBE": -0.79}, "agreement": "The slab's 3 methods with dispersion agree on the sign, and span 0.08 eV, or 6% of r²SCAN+rVV10's value. RPBE, without dispersion, has the same sign as r²SCAN+rVV10.", "zero_point_term_to_add_eV": {"r²SCAN+rVV10": 0.06}}, {"quantity": "desorption energy of what leaves", "definition": "The energy of the products apart less that of the path's end. It includes the surface's relaxation afterwards, and no barrier to it was searched for.", "eV": {"r²SCAN+rVV10": 0.32, "HSE06-D3(BJ)": 0.33, "rev-vdW-DF2": 0.2, "RPBE": -0.19}, "agreement": "The slab's 3 methods with dispersion agree on the sign, and span 0.13 eV, or 41% of r²SCAN+rVV10's value. RPBE, without dispersion, has the opposite sign to r²SCAN+rVV10.", "zero_point_term_to_add_eV": {"r²SCAN+rVV10": -0.04}}], "rate_constants": {"about": "log₁₀ of rates in s⁻¹ over one saddle at one site, by harmonic transition-state theory. Each takes its method's energies, and r²SCAN+rVV10's quantum vibrations of the atoms that the zero-point terms cover, with those under 50 cm⁻¹ raised to that. The spread is that of the methods with dispersion. It isn't the whole error, since tunnelling, other paths, anharmonic motion and the other atoms' entropy are left out. None is given where a barrier is too low for the theory, or from a molecule that the method binds by under 3kT. They haven't been checked against measurements, and aren't rates of growth or etching.", "tables": [{"of": "From the gas over the saddle. It's for a free site and an ideal gas at 1 Torr, and holds while adsorbed molecules mostly desorb again. None is given where they would mostly fill the site. ", "rates": [{"celsius": 1100, "log10_per_second": {"r²SCAN+rVV10": 4.8, "HSE06-D3(BJ)": 4.6, "rev-vdW-DF2": 4.5, "RPBE": 2.3}, "spread_in_decades": 0.3}]}, {"of": "From the path's start over the saddle. The molecule can desorb instead, so this doesn't rank gases by how readily they react.", "rates": [{"celsius": 700, "log10_per_second": {"r²SCAN+rVV10": 8.2, "HSE06-D3(BJ)": 7.9, "rev-vdW-DF2": 8.3, "RPBE": 8.2}, "spread_in_decades": 0.4}, {"celsius": 900, "log10_per_second": {"r²SCAN+rVV10": 9.1, "HSE06-D3(BJ)": 8.8, "rev-vdW-DF2": 9.1, "RPBE": 9.1}, "spread_in_decades": 0.3}, {"celsius": 1100, "log10_per_second": {"r²SCAN+rVV10": 9.7, "HSE06-D3(BJ)": 9.5, "rev-vdW-DF2": 9.8, "RPBE": 9.7}, "spread_in_decades": 0.3}]}, {"of": "Backwards from the path's end over the saddle. The molecule can desorb instead, so this doesn't rank gases by how readily they react.", "rates": [{"celsius": 700, "log10_per_second": {"r²SCAN+rVV10": 9.0, "HSE06-D3(BJ)": 8.9, "rev-vdW-DF2": null, "RPBE": null}}]}]}, "states": {"about": "All of these are r²SCAN+rVV10's, unless a key names another method. An atom's number is its place in the cell, and a bonded neighbour is any atom within about 1.3 times the sum of the covalent radii, which at a saddle can be a mere contact. Energies count from the surface before the step, with any arriving gas far away. An imaginary wavenumber is from DFT's curvature along a direction that the optimiser's model gave, so its size is a lower limit. Stiff vibrations are the harmonic ones above 1300 cm⁻¹, of the atoms around the reacting bonds alone. Atoms' moments are Hirshfeld's. A slab's gap and edges are those of the whole thin slab at its k-points, surface states and underside included, so they aren't the material's own. Those points omit Γ, so they can overstate even the slab's gap, and serve only to compare states. Where a molecule has no bound empty level, its LUMO is a state of its box. The dipole is the whole cell's, and is positive where its positive end is on top.", "in_order": [{"state": "the surface before the step", "is": "a minimum", "lengths_Å": {"Ga2–C114": 1.95}, "stiff_vibrations_per_cm": [1447, 1463, 3021, 3095, 3130, 3448], "bonded_neighbours_Å": {"Ga2": "C114 1.95, N6 1.98, N23 1.99, N22 2.02", "C114": "H115 1.09, H117 1.09, H116 1.09, Ga2 1.95"}, "bader_charges_e": {"Ga2": 1.56, "C114": -0.42}, "moments_muB": {"cell": 1.0, "Si1": 0.58}, "gap_eV": {"r²SCAN+rVV10": 1.33, "HSE06-D3(BJ)": 1.94}, "band_edges_from_the_vacuum_eV": {"r²SCAN+rVV10": {"highest_filled": -4.54, "lowest_empty": -3.21}, "HSE06-D3(BJ)": {"highest_filled": -4.78, "lowest_empty": -2.84}}, "dipole_e_Å": 0.17}, {"state": "the arriving gas", "is": "a molecule of NH₃", "lengths_Å": {"N118–H119": 1.01}, "stiff_vibrations_per_cm": [1670, 1671, 3473, 3592, 3595], "bonded_neighbours_Å": {"N118": "H119 1.01, H120 1.01, H121 1.01", "H119": "N118 1.01"}, "bader_charges_e": {"N118": -1.05, "H119": 0.35}, "homo_lumo_gap_eV": {"r²SCAN+rVV10": 6.23, "HSE06-D3(BJ)": 6.76}}, {"state": "the path's start", "is": "a minimum", "energy_eV": -1.96, "lengths_Å": {"H119–C114": 2.32, "N118–H119": 1.02, "Ga2–C114": 1.97, "N118–Ga2": 3.51}, "bonded_neighbours_Å": {"Ga2": "N23 1.96, N6 1.96, N22 2.04, C114 1.97", "C114": "H117 1.09, H115 1.09, H116 1.10, Ga2 1.97", "N118": "H121 1.02, H119 1.02, H120 1.08, Si1 1.87", "H119": "N118 1.02"}, "bader_charges_e": {"Ga2": 1.57, "C114": -0.43, "N118": -1.4, "H119": 0.44, "sum over the atoms from the gas": -0.03}, "moments_muB": {"cell": 1.0, "Ga10": 0.53}, "gap_eV": {"r²SCAN+rVV10": 0.94, "HSE06-D3(BJ)": 1.42}, "dipole_e_Å": 0.57, "other_bonds_since_the_reactants": "Si1–N118 formed"}, {"state": "the saddle", "is": "a saddle", "energy_eV": -0.9, "lengths_Å": {"H119–C114": 1.33, "N118–H119": 1.45, "Ga2–C114": 2.17, "N118–Ga2": 3.22}, "angles_deg": {"N118–H119–C114": 164, "Ga2–C114–H119": 72}, "imaginary_wavenumber_per_cm": 1103, "bonded_neighbours_Å": {"Ga2": "N23 1.93, N6 1.93, N22 1.95, C114 2.17", "C114": "H117 1.09, H116 1.09, H115 1.10, H119 1.33, Ga2 2.17", "N118": "H121 1.01, H120 1.03, Si1 1.78", "H119": "C114 1.33"}, "bader_charges_e": {"Ga2": 1.65, "C114": -0.47, "N118": -1.5, "H119": 0.37}, "moments_muB": {"cell": 1.0, "Ga10": 0.53}, "gap_eV": {"r²SCAN+rVV10": 1.01, "HSE06-D3(BJ)": 1.5}, "dipole_e_Å": 0.59, "other_bonds_since_the_reactants": "Si1–N118 formed"}, {"state": "the path's end", "is": "a minimum", "energy_eV": -1.35, "lengths_Å": {"H119–C114": 1.1, "N118–H119": 2.39, "Ga2–C114": 2.68, "N118–Ga2": 3.53}, "bonded_neighbours_Å": {"Ga2": "N23 1.89, N6 1.90, N22 1.91", "C114": "H117 1.09, H116 1.09, H115 1.09, H119 1.10", "N118": "H121 1.01, H120 1.01, Si1 1.71", "H119": "C114 1.10"}, "bader_charges_e": {"Ga2": 1.65, "C114": -0.07, "N118": -1.6, "H119": 0.01}, "moments_muB": {"cell": 1.0, "Ga10": 0.53}, "gap_eV": {"r²SCAN+rVV10": 1.02, "HSE06-D3(BJ)": 1.51}, "dipole_e_Å": 0.49, "other_bonds_since_the_reactants": "Si1–N118 formed"}, {"state": "the surface after the step", "is": "a minimum", "lengths_Å": {"N118–Ga2": 3.44}, "stiff_vibrations_per_cm": [1553, 3448, 3503, 3634], "bonded_neighbours_Å": {"Ga2": "N23 1.88, N22 1.89, N6 1.90", "N118": "H121 1.01, H120 1.01, Si1 1.71"}, "bader_charges_e": {"Ga2": 1.61, "N118": -1.61}, "moments_muB": {"cell": 1.0, "Ga10": 0.53}, "gap_eV": {"r²SCAN+rVV10": 0.88, "HSE06-D3(BJ)": 1.36}, "band_edges_from_the_vacuum_eV": {"r²SCAN+rVV10": {"highest_filled": -4.09, "lowest_empty": -3.2}, "HSE06-D3(BJ)": {"highest_filled": -4.19, "lowest_empty": -2.83}}, "dipole_e_Å": 0.29, "other_bonds_since_the_reactants": "Si1–N118 formed"}, {"state": "the leaving gas", "is": "a molecule of CH₄", "lengths_Å": {"H119–C114": 1.09}, "bonded_neighbours_Å": {"C114": "H119 1.09, H115 1.09, H117 1.09, H116 1.09", "H119": "C114 1.09"}, "bader_charges_e": {"C114": 0.02, "H119": -0.01}, "homo_lumo_gap_eV": {"r²SCAN+rVV10": 9.74, "HSE06-D3(BJ)": 10.18}}]}, "structures": {"about": "Positions in Å of the reacting groups and the atoms that hold them, with the vacuum along +z. The slab is periodic in its plane, so two bonded atoms may be printed a cell apart. The minima and saddles are r²SCAN+rVV10's.", "the path's start": "Si1 1.61 2.62 13.68; Ga2 4.75 2.51 14.02; N6 4.76 4.47 13.84; N22 3.07 1.95 13.01; N23 6.31 1.91 12.99; C114 4.76 2.02 15.93; H115 5.80 2.05 16.28; H116 4.21 2.72 16.56; H117 4.42 1.00 16.08; N118 1.60 1.72 15.33; H119 2.45 1.89 15.87; H120 1.57 0.68 15.05; H121 0.80 1.94 15.93", "the saddle": "Si1 1.62 2.63 13.74; Ga2 4.69 2.52 13.87; N6 4.75 4.45 13.86; N22 3.06 1.95 12.96; N23 6.31 1.91 13.01; C114 4.59 1.98 15.97; H115 5.67 1.95 15.71; H116 4.50 2.74 16.74; H117 4.43 0.97 16.36; N118 1.91 1.96 15.37; H119 3.35 2.04 15.50; H120 1.71 0.96 15.40; H121 1.45 2.44 16.14", "the path's end": "Si1 1.59 2.63 13.82; Ga2 4.71 2.55 13.70; N6 4.75 4.45 13.87; N22 3.05 1.95 13.00; N23 6.34 1.90 12.98; C114 5.01 1.90 16.28; H115 5.91 1.90 15.65; H116 5.10 2.69 17.02; H117 4.95 0.91 16.73; N118 1.68 2.05 15.43; H119 4.05 2.03 15.76; H120 1.57 1.05 15.59; H121 1.27 2.61 16.17"}, "notes_on_the_results": {"doubts": ["One of the potential's lowest adsorbed complexes reacted as DFT relaxed it, by this step or another, so there may be a way with no barrier, or a deeper well before the saddle.", "In its lowest product the fragment is on a neighbouring Si atom, and the group's own site is bare, so the reaction energy includes any difference between those sites.", "The program warned of the electronic state or energy of the saddle (unconfirmed state)."]}, "run_times": ["relaxations with the learned potential PET-MAD and D3(BJ) (117 atoms): 42 s on 8 vCPUs (AMD EPYC).", "search for the step's paths with the learned potential PET-MAD and D3(BJ), 2 runs (121 atoms): 1,224 to 2,621 s each on 16 vCPUs (AMD EPYC, Intel Xeon).", "r²SCAN+rVV10 relaxation in our DFT code, with the learned potential PET-MAD choosing the steps, 5 runs (116 to 121 atoms): 250 to 1,088 s each on 16 vCPUs (AMD EPYC, Intel Xeon).", "r²SCAN+rVV10 single point in our DFT code, with a search for lower electronic states, 8 runs (116 to 121 atoms): 179 to 953 s each on 16 vCPUs (AMD EPYC, Intel Xeon).", "r²SCAN+rVV10 relaxation of a molecule in our DFT code, with the learned potential PET-MAD choosing the steps, 2 runs (4 to 5 atoms): 12 to 77 s each on 8 vCPUs (AMD EPYC, Intel Xeon).", "r²SCAN+rVV10 single point of a molecule in our DFT code, with a search for lower electronic states, 2 runs (4 to 5 atoms): 13 to 20 s each on 8 vCPUs (AMD EPYC, AMD EPYC 9755).", "r²SCAN+rVV10 search for saddles and their ends in our DFT code, with the learned potential PET-MAD choosing the steps (121 atoms): 4,036 s on 16 vCPUs (AMD EPYC).", "search for the lowest product with the learned potential PET-MAD and D3(BJ), 2 runs (121 atoms): 189 to 252 s each on 16 vCPUs (AMD EPYC, Intel Xeon).", "rev-vdW-DF2 single point in our DFT code, with a search for lower electronic states, 2 runs (116 to 117 atoms): 111 to 146 s each on 16 vCPUs (AMD EPYC).", "RPBE single point in our DFT code, with a search for lower electronic states, 2 runs (116 to 117 atoms): 110 to 146 s each on 16 vCPUs (AMD EPYC).", "HSE06-D3(BJ) single point in our DFT code, with a search for lower electronic states, 2 runs (116 to 117 atoms): 24 to 27 s each on one H100.", "ωB97M-V single point in our DFT code, with a search for lower electronic states (116 atoms): 68 s on one H100.", "rev-vdW-DF2 single point of a molecule in our DFT code, with a search for lower electronic states, 2 runs (4 to 5 atoms): 10 to 14 s each on 8 vCPUs (AMD EPYC, AMD EPYC 9755).", "RPBE single point of a molecule in our DFT code, with a search for lower electronic states, 2 runs (4 to 5 atoms): 6 to 7 s each on 8 vCPUs (AMD EPYC, AMD EPYC 9755).", "HSE06-D3(BJ) single point of a molecule in our DFT code, with a search for lower electronic states, 2 runs (4 to 5 atoms): 11 to 29 s each on 8 vCPUs (AMD EPYC, AMD EPYC 9755).", "rev-vdW-DF2 single points on 4 structures in our DFT code, with a search for lower electronic states (121 atoms): 1,328 s on 16 vCPUs (Intel Xeon).", "RPBE single points on 4 structures in our DFT code, with a search for lower electronic states (121 atoms): 982 s on 16 vCPUs (AMD EPYC).", "HSE06-D3(BJ) single points on 4 structures in our DFT code, with a search for lower electronic states (121 atoms): 103 s on one H100.", "r²SCAN+rVV10 force constants by finite differences in our DFT code, 5 runs (116 to 121 atoms): 1,510 to 3,623 s each on 16 vCPUs (AMD EPYC, Intel Xeon 6975P-C).", "r²SCAN+rVV10 force constants by finite differences in our DFT code, 2 runs (4 to 5 atoms): 40 to 110 s each on 8 vCPUs (AMD EPYC, AMD EPYC 9755)."]}